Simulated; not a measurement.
{"formula": "MnPtCuZn", "space_group": "F-43m", "property": "optical response and colour of a metal", "method": {"name": "r²SCAN", "program": "dft", "known_error": "In our tests on 21 metals, its reflectance near 633 nm missed the measured one by 4 percentage points in the median, but by 19 to 28 in copper, TiN and AuAl₂, and in an earlier test by 38 in VN."}, "notes": ["The spectrum is that of independent particles, without local fields or spin–orbit coupling. The free electrons' damping isn't calculated, but taken as 0.1 eV. The transitions between bands are smeared by 0.1 eV, and their lifetimes, which would smooth peaks and dips, are left out.", "A reflectance is a flat surface's at normal incidence, and the colour is that of its mirror reflection in daylight. They and ε are means over polarisations. The film is free-standing and has that mean ε, and the sunlight is AM1.5G. The sphere is far smaller than the wavelength, and a value for a range is a mean over photon energy. The dip is the lowest clear local minimum from 390 to 750 nm, and its place is only rough.", "The lowest plasmon is taken as the first energy at which ε₁ rises through zero with an ε₂ under 2, or under 5 if that zero is sharp. The strongest peak of energy loss can lie far higher. Over 8 eV ε₁ often grazes zero, so the plasmon can be many eV wide, and another zero could have counted. Its energy hasn't been tested against measurement.", "The remaining notes are on the crystal's structure and ground state.", "r²SCAN can give a metal moments that are too large, or that the real one lacks, and can choose the wrong order."], "caution": "Some of these results are doubtful; see the notes after them.", "structure": {"cell": {"a": 6.049}, "sites": [["Mn", "4a", 0, 0, 0], ["Pt", "4c", 0.25, 0.25, 0.25], ["Cu", "4d", 0.75, 0.75, 0.75], ["Zn", "4b", 0.5, 0.5, 0.5]], "relaxed_in": "r²SCAN", "starting_structure": "a calculated one from the Open Quantum Materials Database"}, "values": {"unscreened_plasma_energy_of_free_electrons_eV": 5.16, "polarisation_of_plasmon_and_onset": "in the direction in which the crystal conducts best", "lowest_plasmon_eV": 13.68, "interband_onset_eV": null, "reflectance_percent": {"450 nm": 56, "550 nm": 51, "633 nm": 59, "650 nm": 59}, "permittivity_at_633_nm": {"ε1": -4.0, "ε2": 18}, "dip_in_reflectance": {"wavelength_nm": 540, "reflectance_percent": 51}, "interband_ε2": {"0.5 eV": 72, "0.75 eV": 63, "1 eV": 44, "1.25 eV": 28, "1.5 eV": 18, "2 eV": 17, "3 eV": 13, "5 eV": 7.8}, "plasmonic_quality_−ε1/ε2_at_633_nm": 0.22, "colour_CIELAB": {"L*": 78, "a*": 6, "b*": -2, "C*": 6}, "sunlight_absorbed_by_an_opaque_piece_percent": 35, "daylight_through_a_10_nm_film_percent": 26, "width_of_hyperbolic_range_eV": null, "absorption_of_a_small_sphere_in_water_um2_per_um3": {"400 to 700 nm": 17, "700 to 1350 nm": 4.6}, "mean_interband_ε2_from_800_to_2500_nm": 44}, "ground_state": {"method": "r²SCAN", "program": "dft", "energy_above_hull_meV_per_atom": 45, "magnetic_order": "antiferromagnetic"}, "notes_on_the_results": {"notes": ["The free electrons' plasma energy is 5.16 eV (5.8 at 38° from a, 5.8 at 38° from b and 3.4 at 55° from b). The plasmon is given for light polarised in the direction in which the crystal conducts best. That polarisation's ε₁ first rises through zero at 4.27 eV, but with an ε₂ of 6.9 that is too damped to count as a plasmon. The lowest zero that is sharp, or has little loss, is the plasmon at 13.68 eV.", "For light polarised in the direction in which the crystal conducts best, the ε₂ of the transitions between bands is already over 1 at 0.3 eV, the lowest energy that is looked at, so no onset is given. A clear window, in which it stays under 1 just above the plasmon, is looked for only where the plasmon lies under 5 eV.", "At 633 nm, by axis, ε is −6.9 + 13i at 35° from c, −6.9 + 13i at 45° from a and 1.8 + 28i at 55° from b. Depending on the polarisation, the reflectance runs from 58 to 60%, a contrast of 2 points.", "The absorption of a small sphere of it in water has no strong, clear peak between 0.5 and 5 eV, but rises to 64 μm² per μm³ by 5 eV. The sphere's plasmon needs ε₁ near −3.5 and a small ε₂.", "From 0.39 eV to 0.83 eV, ε₁ is negative for one polarisation and positive for another, and that is the widest of several such stretches. But to count as hyperbolic it has to be larger in size than ε₂ in both, and no such range is 0.05 eV wide. Within that stretch it comes nearest at 0.48 eV, where ε is −105 + 104i at 38° from a and 14 + 81i at 55° from b.", "r²SCAN puts the filled d bands of Cu too high, so any transitions from them begin too low, in a true metal by some tenths of an eV. These are the figures of the magnetic order that is given, and can change much with that order. The plasma energy and colour can be far off if the moments are false. Its magnetic order, with its orbitals, has less symmetry than the structure, and so adds to any difference between polarisations. Domains, or warmth, would average that part out.", "The order of its spins splits polarisations that the structure makes alike, so its contrast between polarisations and any hyperbolic range may owe something to that order, and aren't given as values.", "The remaining notes are on the crystal's structure and ground state.", "In its magnetic order, a distortion shifts atoms by up to 0.02 Å, which is averaged out in the structure that is given."]}, "run_times": {"this_property": ["r²SCAN single point with independent-particle optics (8 atoms, 864 k-points, 121 bands, k·p interpolation between the k-points, spin-polarised): 3.6 min on 4 vCPUs (AMD EPYC)."]}}